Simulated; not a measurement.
{"formula": "Ti3Zn2Ga2", "space_group": "Cmmm", "property": "magnetic ordering temperature, exchange couplings and magnons", "method": {"name": "r²SCAN linear response, with a classical Monte Carlo", "program": "The DFT code and UppASD 6.0.2"}, "notes": ["The spins are turned slightly, with all the electrons free to relax, and the energy is mapped on E = −Σ J e·e over pairs of unit vectors, so a positive J favours parallel spins.", "The response is on a k-mesh of 450 points, with 152 empty bands and a smearing of 0.1 eV.", "The Curie–Weiss temperature is much rougher than an ordering temperature, and can have the wrong sign where couplings compete.", "A coupling's neighbours are the number of such pairs that an atom of its first site has, on average.", "An element's sites are numbered as they come in the structure.", "The remaining notes are on the crystal's structure and ground state.", "r²SCAN can give a metal moments that are too large, or that the real one lacks, and can choose the wrong order."], "caution": "Some of these results are doubtful; see the notes after them.", "structure": {"cell": {"a": 4.093, "b": 18.339, "c": 2.839}, "sites": [["Ti", "2a", 0, 0, 0], ["Ti", "4i", 0, 0.1505, 0], ["Zn", "4j", 0, 0.2844, 0.5], ["Ga", "4j", 0, 0.4241, 0.5]], "relaxed_in": "r²SCAN", "starting_structure": "a calculated one from the Alexandria database"}, "values": {"neel_temperature_K": 76, "mean_field_temperature_K": 219, "curie_weiss_temperature_K": 173, "model_keeps_the_order": true, "magnon_bandwidth_meV": 258, "fastest_magnon_speed_km_per_s": 16, "slowest_magnon_speed_km_per_s": 2.3, "mean_spins_with_what_they_induce_μB": {"Ti1": 0.91}, "chief_couplings": [{"pair": "Ti1–Ti1", "distance_Å": 2.84, "neighbours": 2, "spins": "parallel", "J_meV": 26.3}, {"pair": "Ti1–Ti1", "distance_Å": 4.09, "neighbours": 2, "spins": "opposed", "J_meV": -5.4}, {"pair": "Ti1–Ti1", "distance_Å": 4.98, "neighbours": 4, "spins": "opposed", "J_meV": 1.7}, {"pair": "Ti1–Ti1", "distance_Å": 5.68, "neighbours": 2, "spins": "parallel", "J_meV": -2.9}, {"pair": "Ti1–Ti1", "distance_Å": 7.0, "neighbours": 4, "spins": "opposed", "J_meV": -0.7}, {"pair": "Ti1–Ti1", "distance_Å": 8.19, "neighbours": 2, "spins": "parallel", "J_meV": 1.6}, {"pair": "Ti1–Ti1", "distance_Å": 9.81, "neighbours": 4, "spins": "parallel", "J_meV": 0.18}, {"pair": "Ti1–Ti1", "distance_Å": 9.81, "neighbours": 4, "spins": "opposed", "J_meV": 0.06}]}, "ground_state": {"method": "r²SCAN", "program": "dft", "energy_above_hull_meV_per_atom": 35, "magnetic_order": "antiferromagnetic"}, "notes_on_the_results": {"notes": ["In this calculation it is a metal.", "All of one atom's couplings add up to: Ti1 +56.7 meV. In such a sum each counts as positive where it favours this order. The model fades them out between 7 and 14 Å, and each sum is of the faded ones, though the chief couplings are given whole. In the model, parallel spins lie 5.9 meV per spin above this order, with the structure held.", "In the model this order is stable against every small turn, so no spiral, canting or other order lies lower.", "In one direction its order has next to no stiffness, since its layers or chains are hardly coupled or since couplings cancel, and a lone layer or chain of such spins never quite orders. So the Monte Carlo's figure is only an estimate: the temperature at which the order spreads across the finite sample that was simulated, or across one of its layers. Whether and where the real crystal orders would depend on its anisotropy and on quantum fluctuations, which are left out.", "The magnons are from linear spin-wave theory without anisotropy. The higher magnons would be broadened by the electrons' spin flips. The model holds these small moments at a fixed size, so its magnons may be far off.", "Moments this small change their size as they turn, which the model leaves out, so the temperatures may be wrong by a factor of two or more."]}, "run_times": {"this_property": ["r²SCAN single point (14 atoms, 72 k-points, spin-polarised, light settings): 22 s on 4 vCPUs (AMD EPYC).", "r²SCAN single point with exchange couplings (14 atoms, 450 k-points, spin-polarised): 56 min on 16 vCPUs (AMD EPYC).", "UppASD, classical Heisenberg Monte Carlo temperature scan with the model's ground state and spin waves (2 spins and 114 couplings per cell, supercells of some thousands of spins): 29 s on 16 vCPUs (AMD EPYC).", "Together these used 15 vCPU-hours."]}}